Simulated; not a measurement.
{"formula": "ScTaFeCo", "space_group": "F-43m", "property": "Bader charges", "method": {"name": "r²SCAN, with Bader's analysis of the density", "program": "our DFT code", "known_error": "In our tests on over 100 crystals, our DFT code's and VASP's mean charges of an element differed by 0.01 e in the median, and by about 0.3 e at most, in perchlorates, where our DFT code's match a calculation with all the electrons."}, "notes": ["A Bader charge is not an oxidation state: in a salt it's usually smaller, and in an alloy it also counts how the atoms share the space.", "Our own script averages the atoms' charges, and gives any maximum of the density on a bond between two like atoms of a non-metal or metalloid to those atoms.", "Electrons between the atoms, as in an electride, count as an atom's unless the density has a maximum there.", "The values leave out spin–orbit coupling.", "The remaining notes are on the crystal's structure and ground state.", "r²SCAN puts the magnetic metals Cr, Fe and Co too low in energy beside many of their compounds, so one that has been made can seem unstable, most of all where that element is among its competing phases.", "r²SCAN can give a metal moments that are too large, or that the real one lacks, and can choose the wrong order."], "values": {"mean_charges_e": {"Sc": 1.47, "Ta": 0.69, "Fe": -1.07, "Co": -1.09}, "mean_basin_volumes_Å3": {"Sc": 9.7, "Ta": 16.4, "Fe": 16.3, "Co": 16.2}}, "structure": {"cell": {"a": 6.165}, "sites": [["Sc", "4a", 0, 0, 0], ["Ta", "4b", 0.5, 0.5, 0.5], ["Fe", "4c", 0.25, 0.25, 0.25], ["Co", "4d", 0.75, 0.75, 0.75]], "relaxed_in": "r²SCAN", "starting_structure": "a calculated one from the Alexandria database"}, "ground_state": {"method": "r²SCAN", "program": "our DFT code", "energy_above_hull_meV_per_atom": 110, "magnetic_order": "ferromagnetic"}, "run_times": {"this_property": ["Our DFT code, r²SCAN single point with Bader charges (4 atoms, 16×16×16 k-mesh, spin-polarised): 71 s on 4 vCPUs (Intel Xeon)."]}}